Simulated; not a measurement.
{"formula": "C12H14O6", "space_group": "C222_1", "property": "refractive index and optical absorption", "method": {"name": "r²SCAN+rVV10 by independent particles, moved to HSE06's gap, without excitons, local fields, phonons or spin–orbit coupling", "program": "dft", "known_error": "In our tests on three crystals of molecules or rare-gas atoms the refractive index was 6 to 9% too high, partly because their relaxed cells are denser than the measured ones."}, "notes": ["The onsets rest on HSE06's gap, which is too narrow in such crystals, and leave out excitons, which lower a real edge and so take back much of that error, or reverse it. In our two tests, that gap lay 0.3 and 0.4 eV above the measured edge of absorption.", "Coordinates of k are in the reciprocal axes of the conventional cell.", "The remaining notes are on the crystal's structure and ground state.", "In a crystal of molecules, the gap in r²SCAN+rVV10 was typically 35 to 45% narrower than by G₀W₀ in our tests."], "values": {"refractive_index_at_long_wavelengths": 1.68, "electronic_permittivity": 2.81, "refractive_index_at_589_nm": 1.7, "refractive_index_at_589_nm_by_polarisation": {"along a": 1.7, "along b": 1.74, "along c": 1.67}, "birefringence_at_long_wavelengths": 0.068, "birefringence_at_589_nm": 0.073, "abbe_number": 33, "onset_of_direct_absorption_at_1_per_μm_eV": 5.08, "onset_above_band_gap_eV": 0.02, "onset_of_direct_absorption_at_10_per_μm_eV": 5.09, "direct_absorption_at_589_nm_per_μm": 0, "efficiency_of_an_ideal_solar_cell_0.5_μm_thick_by_direct_absorption_percent": 0.0}, "structure": {"cell": {"a": 4.906, "b": 11.39, "c": 19.964}, "sites": [["C", "4b", 0, 0.0177, 0.25], ["C", "4b", 0, 0.2611, 0.25], ["C", "8c", 0.0271, 0.4353, 0.6248], ["C", "8c", 0.0696, 0.3507, 0.9291], ["C", "8c", 0.1784, 0.4635, 0.408], ["C", "8c", 0.1691, 0.0791, 0.2938], ["C", "8c", 0.1762, 0.2016, 0.2926], ["H", "4b", 0, 0.3562, 0.25], ["H", "4b", 0, 0.9226, 0.25], ["H", "8c", 0.033, 0.4066, 0.4337], ["H", "8c", 0.1345, 0.1878, 0.4879], ["H", "8c", 0.1634, 0.3852, 0.6574], ["H", "8c", 0.1682, -0.0043, 0.0574], ["H", "8c", 0.1864, 0.2498, 0.8246], ["H", "8c", 0.2821, 0.4132, 0.3693], ["O", "8c", 0.0851, 0.2736, 0.5511], ["O", "8c", 0.1856, 0.1295, 0.4523], ["O", "8c", 0.1847, 0.4883, 0.837]], "relaxed_in": "r²SCAN+rVV10", "starting_structure": "a measured one from the Crystallography Open Database"}, "ground_state": {"method": "r²SCAN+rVV10", "program": "dft", "energy_above_hull_meV_per_atom": 196, "magnetic_order": "none"}, "notes_on_the_results": {"notes": ["Every transition is moved up by 0.88 eV, which makes the least direct gap 5.08 eV, as in HSE06. That is also its band gap, to within 0.02 eV.", "The transition across r²SCAN+rVV10's least direct gap, at a point near k = (0.36, 1, 0), is weak: its Kane energy 2|p|²/m is 0.71 eV, as a mean over polarisations (1.2 along a, 0.16 along b and 0.75 along c). That is summed over the 2 transitions within about 0.03 eV of the lowest. The first transition at that point whose mean Kane energy is 1 eV or more lies 0.06 eV higher. But absorption is strong just above that gap, so the transition across the least direct gap doesn't describe the edge.", "Up to 12 eV, the mean ε₂, smoothed by 0.1 eV, has peaks of 5.1 at 6.0 eV, 0.51 at 7.0 eV and 2.2 at 7.9 eV.", "The remaining notes are on the crystal's structure and ground state.", "Its volume ends 8% smaller than in the measured structure from which it began. The calculation leaves out thermal and zero-point expansion."]}, "run_times": {"this_property": ["HSE06 single point with band energies (64 atoms, 12 k-points, bands at 7 k-points): 1.9 min on 16 vCPUs (Intel Xeon).", "r²SCAN+rVV10 single point with independent-particle optics (64 atoms, 40 k-points, 20-point k-mesh for the optics, 241 bands, k·p interpolation between the k-points): 61 s on 16 vCPUs (Intel Xeon).", "r²SCAN+rVV10 single point with independent-particle optics (64 atoms, 40 k-points, 1 k-point for the optics, 93 empty bands): 48 s on 16 vCPUs (Intel Xeon).", "Together these used 60 vCPU-minutes."]}}